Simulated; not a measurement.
{"formula": "YNi3P2", "space_group": "C2/m", "property": "orbital make-up of the electronic states", "method": {"name": "r²SCAN, with Löwdin's projections of the states", "program": "our DFT code", "known_error": "In our tests on 61 crystals, our DFT code and VASP agreed within 0.05 eV on a centre and 1 point on a share nine times in ten, but another choice of orbitals often changes a share by 10 to 60% of itself, and typically moves a centre by 0.1 eV, or by 0.3 for an early metal's d and 0.7 for a metal's p."}, "notes": ["Our DFT code projects the states on free atoms' orbitals, made orthogonal by Löwdin's method, and our own script averages over energy, so counts and shares are approximate.", "A shell's centre is the mean energy of the middle 80% of its filled states, over all its element's atoms, and its marks are the means around their 10% and 90% points. Its count includes its share of the bonds, so a formally empty shell has one too.", "Energies are from the Fermi level, and states are counted down to −12 eV, or −17 for Y 4d and P 3p. A shell may have gaps between its marks, so its centre is a mean and needn't be a level. Weight in a distant band can pull a mark far out, and the centre too.", "Densities of states are of both spins, and are converged to about 5%, except beside narrow peaks and in dips. Those at the Fermi level are averaged over about 0.1 eV, so beside a steep edge they take in its tail.", "The rest of the states lies in shells that aren't named, such as most elements' outer s, or in no orbital, as between the atoms. Most metals' empty p shells aren't projected on, so their neighbours' counts and shares take in part of that weight.", "The d shell of Y is wide enough to take in part of the neighbours' states, so its weight in the filled states and at the Fermi level can be too high."], "values": {"filled_shells": {"Y 4d": {"electrons_per_atom": 2.4, "centre_eV": -3.53, "lower_mark_eV": null, "upper_mark_eV": -0.6}, "Ni 3d": {"electrons_per_atom": 8.9, "centre_eV": -2.35, "lower_mark_eV": -4.4, "upper_mark_eV": -0.9}, "P 3p": {"electrons_per_atom": 3.8, "centre_eV": -4.98, "lower_mark_eV": -7.2, "upper_mark_eV": -1.6}}, "states_at_the_fermi_level_per_eV_per_atom": 0.5, "mean_states_per_eV_per_atom_in_ranges_from_the_fermi_level": {"−1.5 to 0 eV": 0.77, "−0.3 to 0 eV": 0.65, "0 to 0.3 eV": 0.4, "0 to 1.5 eV": 0.34}, "shares_at_the_fermi_level_percent": {"Ni 3d": 62, "P 3p": 20, "Y 4d": 13, "the rest": 5}, "states_at_the_fermi_level_per_eV_per_atom_of_its_element": {"Y 4d": 0.4, "Ni 3d": 0.61, "P 3p": 0.3}}, "structure": {"cell": {"a": 14.915, "b": 3.698, "c": 9.083, "beta": 106.81}, "sites": [["Y", "2a", 0, 0, 0], ["Y", "4i", 0.1537, 0, 0.7005], ["Ni", "2d", 0, 0.5, 0.5], ["Ni", "4i", 0.0473, 0, 0.34], ["Ni", "4i", 0.2193, 0, 0.3932], ["Ni", "4i", 0.3251, 0, 0.032], ["Ni", "4i", 0.3703, 0, 0.7913], ["P", "4i", 0.2008, 0, 0.1309], ["P", "4i", 0.3606, 0, 0.547], ["P", "4i", 0.4687, 0, 0.2201]], "relaxed_in": "r²SCAN", "starting_structure": "a calculated one from the Alexandria database"}, "ground_state": {"method": "r²SCAN", "program": "our DFT code", "energy_above_hull_meV_per_atom": 9, "magnetic_order": "none"}, "notes_on_the_results": {"notes": ["Part of Y 4d lies far down, among the s bands, which pull its lower mark down to −9.7 eV, so that isn't given as a value.", "Within 1.5 eV of the Fermi level the density of states, per eV and atom and averaged over about 0.1 eV, is highest (1.59) at the lower end of that range. Within 1.5 eV of the Fermi level it is lowest (0.28) at +0.45 eV."]}, "run_times": {"this_property": ["Our DFT code, r²SCAN single point with density of states (18 atoms, 400 k-points, 2,592-point k-mesh for the density of states): 2.6 min on 16 vCPUs (AMD EPYC)."]}}